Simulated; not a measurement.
{"material": "amorphous SiO₂/largely crystalline HfO₂ with an oxide layer of 75% Ti and 25% Tc", "family": "dipole layers between amorphous silica and largely crystalline hafnia", "design": {"dopant": "Tc", "codopant": "Ti", "share": 75}, "added_cations_1e14_per_cm2": {"Tc": 1.81, "Ti": 5.44}, "method": "Learned potentials made this structure. NEP89 quenched the two films, and PET-MAD relaxed them, and then, with every mass set to 25 u, melted the middle of the stack at 5000 K, held it at 3200 K for 4.5 ps, cooled it to 1400 K in 9 ps and then to 100 K, and relaxed it. r²SCAN at 500 eV (PAW, Γ point, dipole correction) then relaxed it for up to 12 steps, towards 0.12 eV/Å. Atoms tagged 0 stayed where the potentials put them, and those tagged 2 moved as one body. The undoped stacks' and crystalline oxides' values were calculated beforehand in the DFT code, with the same PAW files. A threshold shift is the vacuum step of a blank, which is the same stack with a layer of HfO₂, less this stack's. In trials with Tc alone, no chain of bonds joined the silica to the hafnia in 8 of 11 cells. The shift of such a cell is that of two separate faces with the oxide between them, and not of a bonded gate stack.", "check_against_measurements": "This method missed its check: for six elements, differences between mean shifts were 0.32 V off, where 0.25 was allowed and predicting no change gives 0.44. That supports a large change's direction, and not its size. The other quantities are unchecked. No measured shift was compared for Tc. Measured with Ti alone, in other stacks: about +0.25 V for 1 nm of its oxide (Maeng et al., Applied Physics Letters 96, 082905, 2010).", "limits": "There is no silicon channel, gate metal or fixed charge, and the layer was put at the interface by hand. The potentials have no explicit long-range electrostatics. PET-MAD's energies favour large dipoles more than r²SCAN's do, so it probably exaggerates differences between layers. The slab's free faces can set its gap. The melt's height is fixed by an assumed volume for each oxide, which the added thickness mostly repeats.", "note": "This is one small glass. Its step scatters from glass to glass by 0.6 to 1.2 V, depending on the layer, so only the mean of many is a prediction. A state's shares are as the DFT code divides it among the atoms, and another division would give other shares.", "zero_of_the_shifts": "The blank only adds HfO₂ to HfO₂, which should shift nothing, yet its vacuum step lies 0.26 ± 0.05 V from that of the stack with no layer, for an unknown cause. So the zero of these shifts is unsure by about that much, and those from the blank were mostly more negative than the measured ones.", "threshold_shift_of_all_cells_V": {"mean": -0.349, "standard_error": 0.079, "cells": 114, "mean_from_the_stack_with_no_layer": -0.101}, "r2SCAN": {"vacuum_step_hafnia_less_silica_eV": -1.383, "slab_gap_eV": 1.238, "highest_filled_state_shares": {"Si": 0.0, "O": 0.95, "Hf": 0.05, "Ti": 0.0, "Tc": 0.0}, "lowest_empty_state_shares": {"Si": 0.0, "O": 0.45, "Hf": 0.01, "Ti": 0.04, "Tc": 0.48}, "threshold_shift_V": -0.699, "largest_force_left_eV_per_angstrom": 2.084, "dopants": {"Tc": {"effective_coordination_number": 4.31, "oxygen_bond_angstrom": 1.777, "share_of_its_oxygens_on_Si": 0.1, "share_of_its_oxygens_on_Hf": 0.3}, "Ti": {"effective_coordination_number": 4.5, "oxygen_bond_angstrom": 1.884, "share_of_its_oxygens_on_Si": 0.22, "share_of_its_oxygens_on_Hf": 0.52}}, "Si_O_Si_bridges": 45, "oxygens_on_one_Si": 6, "O_O_bonds": 0}, "structure_from_the_learned_potentials": {"cell_angstrom": [10.5, 10.5, 30.0], "elements": "Si Si Si O O Si O Si O O O O O Si O Si O Si O O O Si O O Si O O O O O Si Si Si O Si Si O Si O O O O Si O Si O O O O O Si Si O O O Si Si O O O Si O O Si O O O O O O O O Hf O O O Hf O O O O O O O O O O O Hf Hf O O O O Hf O Hf Hf Hf Hf Hf O O O O Hf O Hf O Hf Hf O O O O Hf O O Hf O Hf Hf Hf O O Hf Hf O Hf Hf O O O O Hf O O O O O O O O O O O O O O Ti O Ti O O O O Ti O O O O Tc Tc O Ti O O O O Ti Ti", "tags": "100000100111101010100010000011111100110000011010001111111110111101101000122212212212222111111221112121211212122211211122211221112212212111221221111111111111111111111111111", "positions_angstrom": [[3.649, 5.017, 11.792], [4.351, 6.326, 8.955], [2.448, 8.462, 8.106], [2.838, 4.144, 6.266], [7.627, 9.33, 5.408], [5.653, 1.527, 7.856], [5.085, 0.806, 9.17], [7.677, 0.293, 6.103], [6.146, 0.677, 6.536], [5.209, 9.572, 15.564], [6.274, 6.688, 14.195], [3.829, 6.074, 10.506], [2.745, 5.495, 13.072], [7.079, 5.138, 6.209], [8.173, 9.684, 11.354], [1.261, 4.443, 6.516], [1.021, 6.173, 10.225], [0.442, 7.311, 6.457], [3.894, 9.984, 11.076], [1.574, 8.473, 6.723], [0.241, 3.421, 5.715], [9.214, 2.897, 6.031], [6.991, 3.999, 13.837], [8.537, 1.519, 5.372], [8.112, 7.9, 6.039], [5.745, 7.101, 8.797], [7.882, 7.853, 7.659], [10.353, 6.924, 7.908], [0.668, 3.064, 10.803], [10.152, 8.035, 11.384], [1.12, 7.714, 10.769], [8.169, 10.415, 12.863], [5.836, 5.128, 13.848], [9.482, 4.64, 9.638], [7.291, 6.694, 8.649], [4.309, 4.074, 6.945], [7.566, 7.365, 12.237], [8.54, 8.081, 11.167], [3.362, 9.729, 8.454], [4.557, 2.524, 7.257], [8.149, 4.062, 5.647], [8.451, 0.153, 7.521], [8.473, 1.536, 8.389], [9.701, 10.452, 13.386], [3.664, 0.255, 9.67], [7.405, 5.312, 7.8], [1.47, 8.543, 9.43], [3.285, 7.091, 8.021], [7.002, 2.208, 8.459], [9.685, 7.836, 5.604], [6.463, 7.986, 13.24], [9.594, 3.24, 10.525], [8.194, 7.077, 9.926], [3.142, 3.514, 11.396], [4.721, 4.97, 15.049], [8.168, 2.988, 13.315], [3.55, 9.029, 12.314], [9.068, 1.798, 9.893], [3.125, 9.937, 13.696], [4.376, 4.826, 8.379], [2.036, 2.307, 11.188], [5.167, 4.98, 12.384], [2.588, 1.428, 9.906], [0.159, 5.575, 8.966], [0.984, 4.418, 8.136], [2.233, 8.138, 11.922], [4.931, 8.282, 12.706], [9.368, 2.627, 7.629], [9.548, 4.866, 16.991], [7.318, 6.586, 5.474], [1.026, 5.926, 5.878], [5.529, 4.662, 6.019], [0.981, 9.95, 20.502], [3.819, 6.326, 22.805], [6.306, 1.079, 24.564], [3.819, 9.825, 22.807], [6.798, 2.75, 20.455], [6.348, 6.326, 22.608], [1.101, 6.322, 22.629], [5.209, 4.559, 20.973], [6.305, 4.577, 24.562], [3.506, 1.072, 24.625], [5.125, 1.032, 20.925], [8.746, 8.073, 24.628], [1.06, 4.572, 24.585], [6.306, 8.082, 24.558], [9.075, 2.819, 22.813], [7.824, 4.532, 20.734], [6.513, 9.617, 20.493], [3.762, 8.192, 19.037], [7.758, 7.966, 20.819], [10.488, 4.473, 20.991], [9.116, 6.32, 14.765], [6.348, 9.833, 22.604], [2.358, 6.323, 24.208], [2.285, 8.784, 17.776], [1.558, 6.358, 20.588], [9.388, 4.537, 19.241], [10.193, 1.07, 23.108], [8.596, 0.793, 18.367], [7.599, 9.824, 24.192], [8.272, 2.785, 18.956], [1.102, 9.824, 22.627], [8.15, 6.274, 18.867], [2.362, 8.352, 20.506], [2.357, 2.821, 24.208], [3.204, 6.305, 19.321], [10.19, 4.57, 23.11], [7.618, 9.166, 18.722], [7.598, 6.323, 24.195], [2.357, 9.823, 24.209], [9.075, 9.822, 22.811], [10.427, 8.101, 21.023], [10.074, 9.842, 19.023], [6.35, 2.822, 22.605], [1.359, 2.841, 20.371], [7.563, 7.936, 16.396], [5.012, 7.64, 17.385], [7.598, 2.82, 24.194], [3.506, 8.073, 24.624], [4.937, 4.575, 23.089], [10.49, 2.995, 16.023], [6.687, 6.172, 20.476], [1.103, 2.817, 22.626], [3.821, 2.824, 22.809], [9.281, 7.912, 19.348], [4.192, 1.27, 19.145], [2.187, 6.848, 15.657], [4.936, 8.077, 23.086], [4.938, 1.075, 23.088], [3.509, 0.821, 16.647], [1.062, 8.074, 24.585], [8.744, 4.57, 24.626], [3.021, 2.925, 19.076], [10.191, 8.073, 23.11], [5.483, 2.794, 18.975], [0.067, 1.2, 21.012], [7.104, 5.441, 16.456], [1.062, 1.075, 24.585], [8.748, 1.07, 24.627], [1.097, 1.572, 15.011], [9.076, 6.322, 22.816], [3.505, 4.574, 24.623], [5.675, 5.578, 18.825], [7.135, 9.413, 13.705], [3.837, 4.83, 17.39], [2.432, 0.73, 19.991], [7.623, 1.448, 13.013], [9.274, 3.052, 14.489], [1.22, 8.173, 16.447], [9.936, 7.579, 17.101], [0.941, 0.305, 13.865], [9.783, 1.482, 17.02], [0.181, 6.327, 19.192], [1.718, 1.26, 12.383], [5.155, 7.998, 20.757], [5.25, 5.813, 17.045], [5.101, 9.878, 18.797], [1.621, 4.112, 15.474], [4.905, 1.547, 14.426], [7.61, 0.821, 20.309], [4.081, 0.283, 15.124], [8.639, 6.357, 16.35], [1.051, 9.367, 15.166], [2.773, 5.29, 14.936], [0.418, 3.315, 18.709], [2.528, 4.538, 20.779], [7.107, 0.367, 17.02], [8.762, 3.509, 11.892], [3.985, 4.524, 19.393], [6.503, 9.182, 17.206]]}, "structure_after_r2SCAN": {"cell_angstrom": [10.5, 10.5, 30.0], "elements": "Si Si Si O O Si O Si O O O O O Si O Si O Si O O O Si O O Si O O O O O Si Si Si O Si Si O Si O O O O Si O Si O O O O O Si Si O O O Si Si O O O Si O O Si O O O O O O O O Hf O O O Hf O O O O O O O O O O O Hf Hf O O O O Hf O Hf Hf Hf Hf Hf O O O O Hf O Hf O Hf Hf O O O O Hf O O Hf O Hf Hf Hf O O Hf Hf O Hf Hf O O O O Hf O O O O O O O O O O O O O O Ti O Ti O O O O Ti O O O O Tc Tc O Ti O O O O Ti Ti", "tags": "100000100111101010100010000011111100110000011010001111111110111101101000122212212212222111111221112121211212122211211122211221112212212111221221111111111111111111111111111", "positions_angstrom": [[3.751, 4.884, 11.708], [4.351, 6.326, 8.955], [2.448, 8.462, 8.106], [2.838, 4.144, 6.266], [7.627, 9.33, 5.408], [5.653, 1.527, 7.856], [5.12, 0.794, 9.176], [7.677, 0.293, 6.103], [6.146, 0.677, 6.536], [4.792, 9.726, 15.274], [6.215, 6.508, 14.005], [3.843, 6.031, 10.498], [2.95, 5.304, 13.058], [7.079, 5.138, 6.209], [8.163, 9.61, 11.318], [1.261, 4.443, 6.516], [1.001, 6.121, 10.203], [0.442, 7.311, 6.457], [3.936, 9.89, 11.017], [1.574, 8.473, 6.723], [0.241, 3.421, 5.715], [9.214, 2.897, 6.031], [7.199, 3.883, 13.705], [8.537, 1.519, 5.372], [8.112, 7.9, 6.039], [5.745, 7.101, 8.797], [7.882, 7.853, 7.659], [10.353, 6.924, 7.908], [0.746, 3.086, 10.598], [10.179, 8.015, 11.371], [1.122, 7.653, 10.722], [8.173, 10.303, 12.832], [5.974, 4.918, 13.595], [9.449, 4.616, 9.607], [7.291, 6.694, 8.649], [4.309, 4.074, 6.945], [7.627, 7.277, 12.198], [8.578, 8.027, 11.133], [3.362, 9.729, 8.454], [4.557, 2.524, 7.257], [8.149, 4.062, 5.647], [8.451, 0.153, 7.521], [8.473, 1.536, 8.389], [9.723, 10.346, 13.328], [3.71, 0.216, 9.661], [7.405, 5.312, 7.8], [1.454, 8.523, 9.408], [3.285, 7.091, 8.021], [7.002, 2.208, 8.459], [9.685, 7.836, 5.604], [6.463, 7.867, 13.142], [9.653, 3.209, 10.455], [8.235, 7.034, 9.898], [3.188, 3.4, 11.317], [4.89, 4.604, 14.772], [8.348, 2.821, 13.266], [3.562, 8.914, 12.23], [9.093, 1.76, 9.879], [2.987, 9.844, 13.458], [4.376, 4.826, 8.379], [2.03, 2.265, 11.082], [5.33, 4.741, 12.128], [2.591, 1.343, 9.864], [0.129, 5.557, 8.942], [0.984, 4.418, 8.136], [2.268, 7.994, 11.839], [4.954, 8.185, 12.605], [9.368, 2.627, 7.629], [9.627, 4.622, 16.585], [7.318, 6.586, 5.474], [1.026, 5.926, 5.878], [5.529, 4.662, 6.019], [1.031, 9.703, 20.027], [3.875, 6.025, 22.308], [6.362, 0.779, 24.067], [3.875, 9.524, 22.31], [6.889, 2.429, 19.967], [6.404, 6.025, 22.11], [1.157, 6.021, 22.132], [5.21, 4.34, 20.487], [6.361, 4.276, 24.065], [3.562, 0.771, 24.128], [5.252, 0.708, 20.464], [8.802, 7.773, 24.131], [1.116, 4.272, 24.088], [6.362, 7.782, 24.06], [9.131, 2.518, 22.316], [7.83, 4.25, 20.203], [6.536, 9.373, 19.997], [3.807, 7.966, 18.498], [7.803, 7.705, 20.336], [10.485, 4.092, 20.478], [9.175, 6.083, 14.422], [6.404, 9.532, 22.106], [2.414, 6.022, 23.711], [2.306, 8.62, 17.302], [1.617, 6.18, 20.107], [9.398, 4.272, 18.768], [10.249, 0.77, 22.611], [8.665, 0.478, 17.861], [7.655, 9.523, 23.695], [8.358, 2.479, 18.413], [1.158, 9.523, 22.13], [8.178, 6.005, 18.372], [2.443, 8.144, 20.002], [2.413, 2.521, 23.711], [3.219, 6.092, 18.823], [10.246, 4.27, 22.613], [7.612, 8.907, 18.206], [7.654, 6.023, 23.698], [2.413, 9.522, 23.712], [9.131, 9.521, 22.314], [10.516, 7.816, 20.528], [10.096, 9.541, 18.578], [6.406, 2.521, 22.108], [1.39, 2.581, 19.924], [7.575, 7.687, 15.964], [5.014, 7.419, 16.837], [7.654, 2.519, 23.697], [3.562, 7.772, 24.127], [4.993, 4.275, 22.592], [10.674, 2.733, 16.014], [6.693, 5.923, 19.982], [1.159, 2.516, 22.129], [3.877, 2.524, 22.312], [9.306, 7.648, 18.89], [4.22, 1.054, 18.741], [2.081, 6.406, 15.48], [4.992, 7.776, 22.589], [4.994, 0.774, 22.591], [3.592, 0.959, 16.735], [1.118, 7.774, 24.088], [8.8, 4.269, 24.129], [3.057, 2.725, 18.673], [10.247, 7.772, 22.613], [5.536, 2.549, 18.55], [0.087, 0.935, 20.5], [7.16, 5.172, 16.06], [1.118, 0.774, 24.088], [8.804, 0.769, 24.13], [1.735, 0.979, 14.991], [9.132, 6.022, 22.319], [3.561, 4.274, 24.126], [5.669, 5.34, 18.335], [7.135, 9.288, 13.671], [3.766, 4.684, 16.864], [2.475, 0.538, 19.635], [7.682, 1.343, 12.953], [9.469, 2.759, 14.43], [1.204, 7.848, 16.068], [9.922, 7.345, 16.747], [1.029, -0.006, 13.601], [9.992, 0.946, 16.527], [0.206, 6.033, 18.753], [1.545, 1.242, 12.262], [5.215, 7.705, 20.204], [5.283, 5.601, 16.564], [5.134, 9.654, 18.296], [1.793, 3.572, 15.141], [4.406, 1.68, 14.221], [7.714, 0.523, 19.809], [3.603, 0.466, 15.031], [8.654, 6.113, 15.996], [0.954, 8.895, 14.678], [2.908, 4.885, 14.895], [0.468, 3.026, 18.126], [2.528, 4.337, 20.317], [7.173, 0.136, 16.496], [8.967, 3.402, 11.895], [3.987, 4.322, 18.956], [6.486, 9.008, 16.692]]}, "run_times": ["melt and quench of 2 cells with the learned potential PET-MAD, 64 runs (171 atoms): 2,274 to 5,690 s each on 4 vCPUs (AMD EPYC, Intel Xeon).", "r²SCAN relaxation, 128 runs (171 atoms): 137 to 883 s each on 16 vCPUs (AMD EPYC, Intel Xeon).", "HSE06 single point, 3 runs (171 atoms): 1,009 to 1,162 s each on 16 vCPUs (AMD EPYC)."]}